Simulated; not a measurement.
{"formula": "Au2SnBi", "space_group": "R-3m", "property": "Bader charges", "method": {"name": "r²SCAN, with Bader's analysis of the density", "program": "our DFT code", "known_error": "In our tests on over 100 crystals, our DFT code's and VASP's mean charges of an element differed by 0.01 e in the median, and by about 0.3 e at most, in perchlorates, where our DFT code's match a calculation with all the electrons."}, "notes": ["A Bader charge is not an oxidation state: in a salt it's usually smaller, and in an alloy it also counts how the atoms share the space.", "Our own script averages the atoms' charges, and gives any maximum of the density on a bond between two like atoms of a non-metal or metalloid to those atoms.", "Electrons between the atoms, as in an electride, count as an atom's unless the density has a maximum there.", "The values leave out spin–orbit coupling."], "values": {"mean_charges_e": {"Au": -0.69, "Sn": 0.78, "Bi": 0.61}, "mean_basin_volumes_Å3": {"Au": 25.6, "Sn": 20.3, "Bi": 25.2}}, "structure": {"cell": {"a": 4.114, "c": 19.795}, "sites": [["Au", "6c", 0, 0, 0.2561], ["Sn", "3a", 0, 0, 0], ["Bi", "3b", 0, 0, 0.5]], "relaxed_in": "r²SCAN", "starting_structure": "a calculated one from the Alexandria database"}, "ground_state": {"method": "r²SCAN", "program": "our DFT code", "energy_above_hull_meV_per_atom": 37, "magnetic_order": "none"}, "notes_on_the_results": {"notes": ["The remaining notes are on the crystal's structure and ground state.", "Another structure of this formula, one from Alexandria in space group Pmmn, lies 37 meV per atom below the crystal."]}, "run_times": {"this_property": ["Our DFT code, r²SCAN single point with Bader charges (4 atoms, 2,048 k-points): 26 s on 4 vCPUs (Intel Xeon)."]}}